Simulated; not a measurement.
{"formula": "UAsSe", "space_group": "P4/nmm", "property": "optical response and colour of a metal", "method": {"name": "r²SCAN", "program": "dft", "known_error": "In our tests on 21 metals, its reflectance near 633 nm missed the measured one by 4 percentage points in the median, but by 19 to 28 in copper, TiN and AuAl₂, and in an earlier test by 38 in VN."}, "notes": ["The spectrum is that of independent particles, without local fields or spin–orbit coupling. The free electrons' damping isn't calculated, but taken as 0.1 eV. The transitions between bands are smeared by 0.1 eV, and their lifetimes, which would smooth peaks and dips, are left out.", "A reflectance is a flat surface's at normal incidence, and the colour is that of its mirror reflection in daylight. They and ε are means over polarisations. The film is free-standing and has that mean ε, and the sunlight is AM1.5G. The sphere is far smaller than the wavelength, and a value for a range is a mean over photon energy. The dip is the lowest clear local minimum from 390 to 750 nm, and its place is only rough.", "These are the figures of the magnetic order that is given, and can change much with that order. The plasma energy and colour can be far off if the moments are false. Correlation, which makes the electrons of a narrow f band heavier, is left out, so the real plasma energies are probably lower. r²SCAN misplaces the f levels of uranium, so the transitions from or to them are unreliable.", "The lowest plasmon is taken as the first energy at which ε₁ rises through zero with an ε₂ under 2, or under 5 if that zero is sharp. The strongest peak of energy loss can lie far higher. Over 8 eV ε₁ often grazes zero, so the plasmon can be many eV wide, and another zero could have counted. Its energy hasn't been tested against measurement.", "The remaining notes are on the crystal's structure and ground state.", "A partly filled 5f shell has several states in r²SCAN, and a calculation can end in one that is up to 0.1 eV per atom above the lowest, with another gap and another ranking of the magnetic orders. In our tests, r²SCAN's volumes for metals with moments on uranium ran from 4% too small to 7% too large.", "DFT can miss strong correlation in the 5f bands of uranium, so the real states at the Fermi level may be quite different.", "r²SCAN can give a metal moments that are too large, or that the real one lacks, and can choose the wrong order."], "caution": "The crystal's structure or ground state is in some doubt; see the notes after the results.", "structure": {"origin_choice": 2, "cell": {"a": 4.001, "c": 8.677}, "sites": [["U", "2c", 0.25, 0.25, 0.269], ["As", "2a", 0.75, 0.25, 0], ["Se", "2c", 0.25, 0.25, 0.6289]], "relaxed_in": "r²SCAN", "starting_structure": "a measured one from the Crystallography Open Database"}, "values": {"unscreened_plasma_energy_of_free_electrons_eV": 3.88, "least_unscreened_plasma_energy_over_polarisations_eV": 0.38, "polarisation_of_plasmon_and_onset": "across c", "lowest_plasmon_eV": 17.72, "interband_onset_eV": null, "reflectance_percent": {"450 nm": 32, "550 nm": 30, "633 nm": 43, "650 nm": 46}, "permittivity_at_633_nm": {"ε1": 1.3, "ε2": 5.2}, "dip_in_reflectance": {"wavelength_nm": 510, "reflectance_percent": 28}, "interband_ε2": {"0.5 eV": 24, "0.75 eV": 27, "1 eV": 28, "1.25 eV": 16, "1.5 eV": 9.9, "2 eV": 4.8, "3 eV": 9.0, "5 eV": 10}, "colour_CIELAB": {"L*": 63, "a*": 12, "b*": 0, "C*": 12}, "sunlight_absorbed_by_an_opaque_piece_percent": 52, "daylight_through_a_10_nm_film_percent": 60, "width_of_hyperbolic_range_eV": 0.36, "absorption_of_a_small_sphere_in_water_um2_per_um3": {"400 to 700 nm": 18, "700 to 1350 nm": 5.3}, "mean_interband_ε2_from_800_to_2500_nm": 21}, "ground_state": {"method": "r²SCAN", "program": "dft", "energy_above_hull_meV_per_atom": 0, "magnetic_order": "ferromagnetic", "kind_of_order_is_decided_in_this_method": false}, "notes_on_the_results": {"notes": ["The free electrons' plasma energy is 3.88 eV (4.7 across c and 0.4 along c). The plasmon is given for light polarised across c, where the crystal conducts best. That polarisation's ε₁ first rises through zero at 2.17 eV, but with an ε₂ of 5.1 that is too damped to count as a plasmon. The lowest zero that is sharp, or has little loss, is the plasmon at 17.72 eV.", "Up to 8 eV, the mean ε₂ of the transitions between bands has a local peak of 12 at 4.8 eV. For light polarised across c, the ε₂ of the transitions between bands is already over 1 at 0.3 eV, the lowest energy that is looked at, so no onset is given. A clear window, in which it stays under 1 just above the plasmon, is looked for only where the plasmon lies under 5 eV.", "At 633 nm, by axis, ε is −3.3 + 5.8i across c and 11 + 4.0i along c. Depending on the polarisation, it reflects 50% across c and 30% along c, a contrast of 19 points by the unrounded values.", "Between 0.5 and 5 eV, a small sphere of it in water absorbs with its most prominent peak at 2.04 eV, where its cross-section for each volume is 27 μm² per μm³ and ε is −2.1 + 5.3i for the polarisation that absorbs most. By 5 eV that cross-section has risen further, to 42. The sphere's plasmon needs ε₁ near −3.5 and a small ε₂.", "From 1.43 eV to 1.79 eV the crystal is hyperbolic: ε₁ is negative for one polarisation and positive for another, and in both larger in size than ε₂. The loss matters least at 1.68 eV, where ε is −10 + 8.0i across c and 11 + 5.4i along c. Its lower end is set by the negative ε₁, and just beyond it ε is −17 + 17i across c. Its upper end is set by the negative ε₁, and just beyond it ε is −6.3 + 6.3i across c.", "The remaining notes are on the crystal's structure and ground state.", "The ground state's moments on uranium are the spins alone, without the orbital moments that spin–orbit coupling brings. The real moments on uranium, and their order, may be quite different, and in many such metals they vanish.", "The magnetic order is undecided, since the lowest states are too close to rank with confidence."]}, "run_times": {"this_property": ["r²SCAN single point with independent-particle optics (6 atoms, 576 k-points, 64 empty bands, spin-polarised): 69 min on 4 vCPUs (AMD EPYC)."]}}